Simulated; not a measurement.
{"formula": "CaTiVO5", "space_group": "C2/c", "property": "magnetic ground state among collinear orders", "method": {"name": "r²SCAN+U (U = 1.4 eV on Ti and 1 eV on V)", "program": "dft", "known_error": "On oxides and halides with a U in our tests, it told rightly whether a magnet has a net moment or is an antiferromagnet in 158 of 184, missed measured ordered moments by 0.3 μB on average, and gave an order to 10 of 11 that really have none. Its competing phases and elements may have used any of our builds. Put on one zero, their energies agreed within 0.13 meV per atom in nine of ten, but about one magnetic run in fifty ended in another state."}, "notes": ["The moments are spins alone, and a site's is that within a sphere whose radius is about 0.4 of its atom's shortest bond.", "A U can give moments to a compound with one d electron that really has none, as it does the metal SrVO₃, and VO₂, whose ions really pair."], "caution": "Some of these results are doubtful; see the notes after them.", "values": {"magnetic_order": "ferromagnetic", "kind_of_order_is_decided_in_this_method": false, "net_moment_μB_per_formula_unit": 1.0, "magnetisation_T": 0.12, "site_moments_μB": {"Ti": 0.05, "V": 0.7}, "list_of_orders": [{"order": "parallel spins", "energy_meV_per_magnetic_atom": 0}, {"order": "spins opposed in all of the V–V pairs at 4.05 Å and all at 4.79 Å", "energy_meV_per_magnetic_atom": 0.1}, {"order": "spins opposed in half of the V–V pairs at 4.05 Å and half at 4.79 Å", "energy_meV_per_magnetic_atom": 0.1}, {"order": "spins opposed in none of the V–V pairs at 4.05 Å and all at 4.79 Å", "energy_meV_per_magnetic_atom": 0.3}]}, "structure": {"cell": {"a": 6.591, "b": 9.026, "c": 7.164, "beta": 112.54}, "sites": [["Ca", "4e", 0, 0.3231, 0.25], ["Ti", "4a", 0, 0, 0], ["V", "4e", 0, 0.6766, 0.25], ["O", "4e", 0, 0.0673, 0.25], ["O", "8f", 0.0999, 0.2045, 0.6036], ["O", "8f", 0.1833, 0.449, 0.9229]], "relaxed_in": "r²SCAN+U (U = 1.4 eV on Ti and 1 eV on V)", "starting_structure": "a calculated one from the Alexandria database"}, "ground_state": {"method": "r²SCAN+U", "program": "dft", "energy_above_hull_meV_per_atom": 62}, "notes_on_the_results": {"notes": ["By their coarse meshes of k-points, the list's energies can be several meV off.", "The lowest orders that were compared lie within 1 meV per magnetic atom of each other, so in this method the crystal would order only below about 10 K, if at all, unless other pairs of spins couple more strongly.", "In a separate calculation of its elastic constants at 0 K, a strain lowered the structure's energy, so it came out mechanically unstable. These values are for it undistorted.", "The magnetic order is undecided, since the lowest states are too close to rank with confidence. One of them has opposed spins and no net moment, and the values are for another.", "This is the lowest state found from 11 collinear starts. The list's distances and energies, per V, are from rougher runs with fewer k-points, on the structure relaxed from parallel spins. With the full k-points, and relaxed only where that promised a gain, the best other state lies 0.1 meV per V higher. The gap depends on the order: in r²SCAN+U and on the same k-points, another state, with opposed spins and no net moment, has a gap that is 0.40 eV wider. The list leaves out further states, from +0.5 up.", "The electrons with a U may settle in several states, and this is the lowest that a search found in this cell."]}}